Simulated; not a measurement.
{"material": "amorphous SiO₂/largely crystalline HfO₂ with an oxide layer of 75% Nb and 25% Ba", "family": "dipole layers between amorphous silica and largely crystalline hafnia", "design": {"dopant": "Nb", "codopant": "Ba", "share": 25}, "added_cations_1e14_per_cm2": {"Ba": 1.81, "Nb": 5.44}, "method": "Learned potentials made this structure. NEP89 quenched the two films, and PET-MAD relaxed them, and then, with every mass set to 25 u, melted the middle of the stack at 5000 K, held it at 3200 K for 4.5 ps, cooled it to 1400 K in 9 ps and then to 100 K, and relaxed it. r²SCAN at 500 eV (PAW, Γ point, dipole correction) then relaxed it for up to 12 steps, towards 0.12 eV/Å. Atoms tagged 0 stayed where the potentials put them, and those tagged 2 moved as one body. The undoped stacks' and crystalline oxides' values were calculated beforehand in the DFT code, with the same PAW files. A threshold shift is the vacuum step of a blank, which is the same stack with a layer of HfO₂, less this stack's.", "check_against_measurements": "This method missed its check: for six elements, differences between mean shifts were 0.32 V off, where 0.25 was allowed and predicting no change gives 0.44. That supports a large change's direction, and not its size. The other quantities are unchecked. No measured shift was compared for Ba. No measured shift was compared for Nb.", "limits": "There is no silicon channel, gate metal or fixed charge, and the layer was put at the interface by hand. The potentials have no explicit long-range electrostatics. PET-MAD's energies favour large dipoles more than r²SCAN's do, so it probably exaggerates differences between layers. The slab's free faces can set its gap. The melt's height is fixed by an assumed volume for each oxide, which the added thickness mostly repeats.", "note": "This is one small glass. Its step scatters from glass to glass by 0.6 to 1.2 V, depending on the layer, so only the mean of many is a prediction. A state's shares are as the DFT code divides it among the atoms, and another division would give other shares.", "zero_of_the_shifts": "The blank only adds HfO₂ to HfO₂, which should shift nothing, yet its vacuum step lies 0.26 ± 0.05 V from that of the stack with no layer, for an unknown cause. So the zero of these shifts is unsure by about that much, and those from the blank were mostly more negative than the measured ones.", "threshold_shift_of_all_cells_V": {"mean": -0.672, "standard_error": 0.066, "cells": 127, "mean_from_the_stack_with_no_layer": -0.406}, "r2SCAN": {"vacuum_step_hafnia_less_silica_eV": -0.735, "slab_gap_eV": 3.422, "highest_filled_state_shares": {"Si": 0.0, "O": 0.96, "Hf": 0.0, "Nb": 0.03, "Ba": 0.01}, "lowest_empty_state_shares": {"Si": 0.0, "O": 0.31, "Hf": 0.07, "Nb": 0.61, "Ba": 0.0}, "threshold_shift_V": -0.683, "largest_force_left_eV_per_angstrom": 0.151, "dopants": {"Ba": {"effective_coordination_number": 5.42, "oxygen_bond_angstrom": 2.681, "share_of_its_oxygens_on_Si": 0.17, "share_of_its_oxygens_on_Hf": 0.5}, "Nb": {"effective_coordination_number": 4.37, "oxygen_bond_angstrom": 1.905, "share_of_its_oxygens_on_Si": 0.17, "share_of_its_oxygens_on_Hf": 0.62}}, "Si_O_Si_bridges": 45, "oxygens_on_one_Si": 6, "O_O_bonds": 0}, "structure_from_the_learned_potentials": {"cell_angstrom": [10.5, 10.5, 30.0], "elements": "Si O O Si Si Si Si O O Si Si O Si O O O O O O Si O O Si O O O O Si O Si O Si O O O O O O Si O O O Si O Si O Si Si O Si O Si Si O O Si O O O O O O O Si O Si O O O O O O O O O Hf Hf Hf O O O Hf O Hf O Hf O Hf Hf Hf O O O Hf O O Hf Hf O O Hf Hf O O O Hf O O Hf O O Hf O O O O O Hf Hf O O Hf O O Hf O O Hf Hf O O O O O O O O O O O Hf O O O O O O Nb O O Nb Nb O Ba O O Nb O Nb O O O O Nb O Ba O O O", "tags": "0001100000110101011101100110010111110111010011111000110111100100101010101212122222122221221121121121212111221112112121221122122221112112112111221111111111111111111111111", "positions_angstrom": [[0.76, 0.581, 6.0], [4.452, 4.374, 8.166], [8.65, 3.185, 6.889], [4.807, 3.209, 11.786], [9.93, 5.573, 10.154], [4.683, 7.5, 6.7], [5.706, 1.906, 6.093], [0.191, 9.733, 6.707], [2.17, 0.05, 5.348], [8.631, 1.666, 6.3], [7.257, 6.916, 10.806], [4.555, 7.764, 10.497], [9.533, 9.768, 7.85], [5.543, 6.694, 15.435], [4.379, 6.017, 6.087], [0.098, 4.765, 11.372], [1.183, 1.844, 6.926], [2.174, 0.0, 12.03], [8.767, 6.405, 10.949], [9.799, 0.296, 14.758], [5.341, 3.475, 5.828], [5.685, 10.0, 9.318], [6.764, 4.442, 12.267], [3.704, 10.429, 7.603], [3.813, 7.754, 8.056], [4.774, 9.992, 11.771], [0.184, 6.85, 9.464], [9.352, 4.511, 7.493], [2.787, 3.875, 6.189], [0.266, 3.047, 15.107], [4.206, 8.718, 5.709], [9.896, 4.716, 12.849], [10.31, 9.611, 9.261], [1.666, 3.254, 19.251], [7.066, 4.71, 17.297], [8.268, 4.346, 12.808], [7.197, 1.58, 5.55], [6.933, 8.469, 11.157], [3.261, 4.339, 9.298], [6.403, 5.924, 11.737], [8.646, 0.603, 7.543], [3.763, 3.825, 10.742], [1.56, 3.396, 7.137], [2.054, 3.38, 8.682], [3.326, 7.404, 9.514], [1.669, 3.572, 15.654], [0.56, 8.366, 9.985], [3.602, 0.573, 11.493], [2.153, 8.467, 9.792], [7.62, 7.162, 7.848], [9.89, 1.242, 5.307], [4.726, 0.668, 8.633], [5.507, 9.076, 10.661], [4.104, 1.866, 12.378], [8.622, 8.436, 7.845], [0.964, 9.564, 12.677], [6.947, 6.726, 9.238], [3.79, 1.108, 9.93], [7.095, 1.77, 17.264], [9.582, 4.357, 9.089], [0.354, 4.46, 6.858], [0.313, 8.591, 11.553], [4.675, 0.869, 5.373], [4.265, 4.461, 6.542], [9.922, 9.5, 15.766], [3.661, 10.243, 5.978], [2.818, 5.872, 9.604], [8.454, 5.859, 7.264], [0.082, 3.453, 13.557], [5.608, 1.663, 7.71], [6.342, 3.264, 11.143], [6.298, 7.531, 6.961], [2.06, 6.902, 19.167], [6.65, 1.605, 24.691], [7.09, 10.364, 19.002], [5.212, 1.604, 23.165], [6.074, 8.433, 18.961], [10.467, 5.099, 23.161], [6.324, 10.353, 22.878], [9.094, 5.098, 24.629], [3.798, 6.859, 22.685], [10.462, 1.603, 23.162], [4.399, 3.247, 16.307], [5.209, 8.605, 23.171], [3.796, 10.357, 22.682], [7.797, 10.352, 24.263], [9.056, 3.344, 22.677], [3.535, 6.877, 20.564], [7.8, 6.852, 24.263], [7.8, 3.349, 24.261], [8.303, 0.735, 15.19], [1.305, 8.554, 13.916], [3.838, 8.609, 24.643], [0.902, 5.225, 19.272], [7.609, 5.145, 20.836], [9.05, 6.854, 22.678], [3.399, 10.379, 20.662], [8.625, 10.233, 20.592], [1.398, 8.604, 24.69], [10.2, 5.038, 21.037], [2.547, 6.854, 24.267], [8.698, 3.39, 20.643], [6.333, 3.352, 22.87], [10.141, 1.66, 20.83], [7.285, 6.806, 19.004], [0.665, 1.516, 19.063], [1.083, 3.351, 22.87], [6.655, 5.1, 24.69], [0.88, 8.53, 19.322], [1.77, 10.402, 19.393], [3.596, 0.091, 15.661], [2.549, 3.352, 24.264], [4.406, 3.28, 19.04], [2.378, 8.59, 20.867], [1.076, 6.854, 22.877], [4.895, 8.684, 20.772], [1.074, 10.355, 22.876], [8.723, 6.872, 20.551], [2.545, 10.355, 24.267], [9.09, 8.604, 24.633], [9.619, 1.649, 17.78], [6.172, 5.159, 19.3], [3.84, 1.604, 24.639], [3.805, 3.35, 22.681], [6.048, 1.592, 19.388], [6.325, 6.855, 22.879], [1.403, 5.101, 24.69], [10.461, 8.604, 23.163], [5.216, 5.101, 23.166], [10.078, 6.858, 19.075], [7.312, 8.783, 17.106], [10.142, 8.628, 21.048], [9.046, 10.354, 22.676], [4.92, 5.016, 21.017], [4.79, 6.661, 18.989], [6.65, 8.603, 24.693], [2.461, 1.716, 20.998], [2.196, 1.488, 17.51], [1.398, 1.607, 24.691], [7.126, 3.301, 19.278], [8.415, 0.04, 17.235], [4.366, 0.409, 18.918], [3.844, 5.103, 24.635], [9.09, 1.598, 24.636], [0.355, 6.766, 16.183], [2.344, 5.005, 17.691], [5.393, 4.01, 13.141], [3.349, 3.329, 20.643], [7.566, 8.563, 20.721], [9.556, 3.985, 18.797], [2.86, 3.282, 17.164], [10.246, 7.61, 14.799], [1.824, 8.914, 17.37], [5.641, 1.432, 14.809], [5.934, 9.388, 14.493], [7.617, 1.522, 20.812], [6.685, 8.061, 15.39], [4.94, 1.656, 21.08], [3.214, 10.163, 17.331], [2.415, 5.04, 20.782], [8.35, 7.586, 14.569], [9.702, 9.903, 18.846], [4.63, 8.825, 17.539], [8.286, 3.376, 17.379], [10.201, 10.457, 13.214], [3.149, 6.883, 16.191], [0.344, 1.444, 15.194], [9.437, 3.638, 15.883], [10.257, 6.085, 13.588]]}, "structure_after_r2SCAN": {"cell_angstrom": [10.5, 10.5, 30.0], "elements": "Si O O Si Si Si Si O O Si Si O Si O O O O O O Si O O Si O O O O Si O Si O Si O O O O O O Si O O O Si O Si O Si Si O Si O Si Si O O Si O O O O O O O Si O Si O O O O O O O O O Hf Hf Hf O O O Hf O Hf O Hf O Hf Hf Hf O O O Hf O O Hf Hf O O Hf Hf O O O Hf O O Hf O O Hf O O O O O Hf Hf O O Hf O O Hf O O Hf Hf O O O O O O O O O O O Hf O O O O O O Nb O O Nb Nb O Ba O O Nb O Nb O O O O Nb O Ba O O O", "tags": "0001100000110101011101100110010111110111010011111000110111100100101010101212122222122221221121121121212111221112112121221122122221112112112111221111111111111111111111111", "positions_angstrom": [[0.76, 0.581, 6.0], [4.452, 4.374, 8.166], [8.65, 3.185, 6.889], [4.886, 3.234, 11.816], [9.933, 5.551, 10.194], [4.683, 7.5, 6.7], [5.706, 1.906, 6.093], [0.191, 9.733, 6.707], [2.17, 0.05, 5.348], [8.631, 1.666, 6.3], [7.266, 6.921, 10.813], [4.584, 7.741, 10.478], [9.533, 9.768, 7.85], [5.932, 7.133, 15.737], [4.379, 6.017, 6.087], [0.084, 4.738, 11.42], [1.183, 1.844, 6.926], [2.211, 0.106, 12.003], [8.76, 6.376, 10.974], [10.196, 0.326, 15.0], [5.341, 3.475, 5.828], [5.681, 9.988, 9.298], [6.829, 4.484, 12.313], [3.704, 10.429, 7.603], [3.813, 7.754, 8.056], [4.781, 9.97, 11.757], [0.184, 6.857, 9.544], [9.352, 4.511, 7.493], [2.787, 3.875, 6.189], [0.599, 3.117, 15.173], [4.206, 8.718, 5.709], [9.965, 4.757, 12.94], [10.323, 9.605, 9.249], [2.526, 3.461, 19.519], [7.743, 4.927, 17.709], [8.314, 4.4, 12.921], [7.197, 1.58, 5.55], [6.955, 8.481, 11.133], [3.276, 4.326, 9.314], [6.422, 5.955, 11.782], [8.646, 0.603, 7.543], [3.834, 3.835, 10.751], [1.56, 3.396, 7.137], [2.054, 3.38, 8.682], [3.333, 7.391, 9.52], [2.064, 3.674, 15.557], [0.567, 8.386, 10.029], [3.669, 0.614, 11.505], [2.164, 8.45, 9.83], [7.62, 7.162, 7.848], [9.89, 1.242, 5.307], [4.726, 0.668, 8.633], [5.518, 9.069, 10.646], [4.222, 1.877, 12.388], [8.622, 8.436, 7.845], [1.053, 9.643, 12.689], [6.965, 6.714, 9.242], [3.83, 1.137, 9.932], [7.686, 2.014, 17.668], [9.582, 4.357, 9.089], [0.354, 4.46, 6.858], [0.307, 8.724, 11.575], [4.675, 0.869, 5.373], [4.265, 4.461, 6.542], [10.459, 9.524, 15.934], [3.661, 10.243, 5.978], [2.82, 5.86, 9.607], [8.454, 5.859, 7.264], [0.15, 3.492, 13.667], [5.608, 1.663, 7.71], [6.419, 3.326, 11.17], [6.298, 7.531, 6.961], [2.787, 7.106, 19.493], [7.342, 1.871, 25.108], [7.728, 10.587, 19.414], [5.904, 1.87, 23.582], [6.753, 8.634, 19.38], [11.16, 5.365, 23.578], [7.016, 10.619, 23.295], [9.787, 5.364, 25.046], [4.491, 7.125, 23.102], [11.154, 1.87, 23.579], [4.704, 3.602, 16.684], [5.902, 8.871, 23.588], [4.489, 10.623, 23.099], [8.49, 10.618, 24.68], [9.749, 3.61, 23.094], [4.231, 7.131, 20.958], [8.492, 7.118, 24.68], [8.493, 3.615, 24.678], [8.775, 0.812, 15.614], [1.558, 8.596, 13.821], [4.531, 8.875, 25.06], [1.59, 5.439, 19.677], [8.315, 5.374, 21.257], [9.742, 7.12, 23.095], [4.069, 10.667, 21.073], [9.297, 10.447, 21.007], [2.09, 8.87, 25.107], [10.887, 5.276, 21.445], [3.24, 7.12, 24.684], [9.433, 3.618, 21.065], [7.025, 3.618, 23.286], [10.855, 1.941, 21.238], [7.994, 7.037, 19.414], [1.288, 1.819, 19.422], [1.776, 3.618, 23.287], [7.348, 5.366, 25.108], [1.565, 8.775, 19.708], [2.411, 10.722, 19.813], [4.331, 0.388, 16.171], [3.241, 3.618, 24.681], [5.335, 3.619, 19.575], [3.054, 8.843, 21.214], [1.769, 7.12, 23.294], [5.564, 8.954, 21.166], [1.767, 10.621, 23.293], [9.411, 7.107, 20.966], [3.237, 10.621, 24.684], [9.783, 8.87, 25.05], [10.194, 1.833, 18.169], [6.873, 5.361, 19.759], [4.532, 1.87, 25.056], [4.498, 3.616, 23.098], [6.749, 1.866, 19.807], [7.017, 7.121, 23.296], [2.096, 5.367, 25.107], [11.154, 8.87, 23.58], [5.909, 5.367, 23.583], [10.792, 7.091, 19.504], [7.756, 9.056, 17.436], [10.819, 8.898, 21.455], [9.739, 10.62, 23.093], [5.617, 5.341, 21.473], [5.498, 6.865, 19.4], [7.343, 8.869, 25.11], [3.173, 2.018, 21.448], [2.553, 1.705, 17.707], [2.09, 1.873, 25.108], [7.914, 3.526, 19.686], [8.981, 0.236, 17.653], [4.936, 0.843, 19.307], [4.536, 5.369, 25.052], [9.783, 1.865, 25.053], [0.913, 6.855, 16.183], [2.403, 5.192, 17.779], [5.465, 4.029, 13.184], [4.11, 3.579, 21.033], [8.228, 8.791, 21.141], [10.344, 4.12, 19.188], [3.031, 3.51, 17.216], [10.641, 7.658, 14.868], [2.389, 9.22, 17.79], [6.21, 1.776, 15.172], [6.508, 9.77, 14.694], [8.319, 1.749, 21.23], [7.152, 8.423, 15.661], [5.644, 1.868, 21.504], [3.816, 10.468, 17.807], [3.122, 5.266, 21.147], [8.725, 7.713, 14.886], [10.32, 10.082, 19.221], [5.121, 9.098, 18.163], [8.939, 3.579, 17.785], [10.355, 10.497, 13.4], [3.627, 7.159, 16.734], [0.755, 1.518, 15.275], [9.926, 3.706, 16.162], [10.374, 6.129, 13.638]]}, "run_times": ["melt and quench of 2 cells with the learned potential PET-MAD, 64 runs (169 atoms): 2,236 to 5,344 s each on 4 vCPUs (AMD EPYC, Intel Xeon).", "r²SCAN relaxation, 127 runs (169 atoms): 127 to 1,087 s each on 16 vCPUs (AMD EPYC, Intel Xeon).", "HSE06 single point, 4 runs (169 atoms): 777 to 958 s each on 16 vCPUs (Intel Xeon)."]}